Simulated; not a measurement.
{"material": "amorphous SiO₂/largely crystalline HfO₂ with an oxide layer of 75% U and 25% Yb", "family": "dipole layers between amorphous silica and largely crystalline hafnia", "design": {"dopant": "U", "codopant": "Yb", "share": 25}, "added_cations_1e14_per_cm2": {"U": 5.44, "Yb": 1.81}, "method": "Learned potentials made this structure. NEP89 quenched the two films, and PET-MAD relaxed them, and then, with every mass set to 25 u, melted the middle of the stack at 5000 K, held it at 3200 K for 4.5 ps, cooled it to 1400 K in 9 ps and then to 100 K, and relaxed it. r²SCAN in VASP at 420 eV (PAW, Γ point, dipole correction) then relaxed it for up to 12 steps, towards 0.12 eV/Å. Atoms tagged 0 stayed where the potentials put them, and those tagged 2 moved as one body. A threshold shift is the vacuum step of a blank, which is the same stack with a layer of HfO₂, less this stack's. The learned potential is poor for open 4f shells, so it melted Lu in place of Yb, and only the DFT relaxation tells the two apart. There Yb is trivalent, with its 4f electrons held in the core, so their levels are left out of the gap. Our DFT code has no PAW file of Eu, Gd or Yb with 4f in the core, so VASP calculated these cells. The undoped ones are our DFT code's.", "check_against_measurements": "This method missed its check: for six elements, differences between mean shifts were 0.32 V off, where 0.25 was allowed and predicting no change gives 0.44. That supports a large change's direction, and not its size. The other quantities are unchecked. No measured shift was compared for U. No measured shift was compared for Yb.", "limits": "There is no silicon channel, gate metal or fixed charge, and the layer was put at the interface by hand. The potentials have no explicit long-range electrostatics. PET-MAD's energies favour large dipoles more than r²SCAN's do, so it probably exaggerates differences between layers. The slab's free faces can set its gap. The melt's height is fixed by an assumed volume for each oxide, which the added thickness mostly repeats.", "note": "This is one small glass. Its step scatters from glass to glass by 0.6 to 1.2 V, depending on the layer, so only the mean of many is a prediction. A state's shares are of its weight inside VASP's PAW spheres, and another division would give other shares.", "zero_of_the_shifts": "The blank only adds HfO₂ to HfO₂, which should shift nothing, yet its vacuum step lies 0.26 ± 0.05 V from that of the stack with no layer, for an unknown cause. So the zero of these shifts is unsure by about that much, and those from the blank were mostly more negative than the measured ones. This layer's mean shift is negative from the blank and positive from the stack with no layer, so the calculation doesn't show which way it moves a threshold.", "threshold_shift_of_all_cells_V": {"mean": -0.079, "standard_error": 0.065, "cells": 127, "mean_from_the_stack_with_no_layer": 0.186}, "r2SCAN": {"vacuum_step_hafnia_less_silica_eV": -2.421, "slab_gap_eV": 1.16, "highest_filled_state_shares": {"O": 0.81, "Si": 0.0, "Hf": 0.0, "U": 0.17, "Yb": 0.01}, "lowest_empty_state_shares": {"O": 0.04, "Si": 0.0, "Hf": 0.01, "U": 0.95, "Yb": 0.0}, "threshold_shift_V": 0.777, "largest_force_left_eV_per_angstrom": 0.22, "dopants": {"U": {"effective_coordination_number": 4.75, "oxygen_bond_angstrom": 2.034, "share_of_its_oxygens_on_Si": 0.17, "share_of_its_oxygens_on_Hf": 0.55}, "Yb": {"effective_coordination_number": 5.2, "oxygen_bond_angstrom": 2.173, "share_of_its_oxygens_on_Si": 0.27, "share_of_its_oxygens_on_Hf": 0.45}}, "Si_O_Si_bridges": 44, "oxygens_on_one_Si": 8, "O_O_bonds": 0}, "structure_from_the_learned_potentials": {"cell_angstrom": [10.5, 10.5, 30.0], "elements": "O O O O O O Si Si Si O O O Si O Si Si Si Si O O O O O Si O O O Si O O Si O O O Si O O O Si O O Si O O O O O Si Si O Si O O O O O Si O O Si O Si O Si Si Si O O Si O O O O Hf Hf O Hf Hf O O Hf O O O Hf O O O O O O O Hf O Hf O O O O O Hf Hf O O O Hf Hf Hf O Hf O Hf O O O Hf O Hf O O O O O Hf O O O O O Hf O O Hf O Hf O O O Hf O O Hf Hf O O O O O O U O U Yb O O O O U O Yb O O O O U O O O U O O U O", "tags": "11001100000011010001100001110101101101101100000100001011100001010101011112222112122221212122212121222122211211112112121221211112221211111111221211111111111111111111111111111", "positions_angstrom": [[3.084, 4.915, 10.169], [3.764, 7.296, 10.744], [2.245, 6.961, 5.839], [9.739, 0.756, 5.053], [2.252, 0.346, 11.525], [6.538, 10.245, 10.302], [4.377, 3.445, 6.621], [8.325, 4.834, 6.401], [2.793, 5.748, 6.768], [3.972, 4.904, 5.988], [1.731, 2.239, 8.691], [9.006, 8.667, 5.38], [6.133, 8.904, 13.58], [4.941, 0.794, 12.159], [6.05, 4.673, 8.629], [6.496, 0.562, 11.708], [5.438, 9.182, 6.457], [8.047, 7.608, 6.178], [8.058, 1.578, 6.824], [1.476, 3.047, 11.274], [3.852, 2.553, 10.888], [2.16, 9.079, 7.59], [0.265, 2.458, 6.629], [9.608, 6.411, 8.412], [4.755, 3.789, 8.181], [6.913, 3.868, 9.742], [4.816, 6.359, 13.3], [0.742, 10.372, 11.033], [3.973, 8.956, 5.782], [8.58, 4.241, 11.724], [6.451, 1.424, 6.701], [7.383, 1.881, 11.481], [7.384, 7.915, 13.87], [10.213, 9.863, 7.26], [9.781, 4.854, 10.857], [10.19, 3.746, 9.715], [1.187, 9.284, 5.182], [5.489, 5.998, 9.336], [2.908, 3.781, 11.306], [9.506, 5.06, 7.514], [9.328, 6.134, 9.963], [4.025, 7.384, 12.359], [5.422, 9.258, 8.1], [1.712, 4.614, 7.24], [3.032, 2.526, 6.507], [6.487, 8.022, 6.051], [5.645, 2.652, 5.989], [3.888, 6.197, 9.58], [9.346, 2.083, 5.963], [3.34, 6.514, 8.08], [2.411, 8.58, 6.054], [6.914, 4.845, 7.248], [5.326, 8.103, 19.197], [8.411, 7.38, 7.786], [0.75, 9.356, 9.761], [10.473, 1.166, 10.392], [0.706, 2.52, 9.965], [0.404, 7.352, 8.183], [8.251, 6.157, 5.464], [1.647, 2.975, 7.262], [6.047, 0.08, 5.898], [3.699, 0.955, 11.115], [5.942, 1.275, 8.234], [7.185, 3.493, 11.316], [10.173, 9.781, 5.639], [5.494, 10.49, 9.102], [8.738, 3.546, 5.48], [4.032, 0.23, 9.716], [0.667, 8.96, 8.204], [6.055, 3.913, 12.334], [4.969, 8.689, 12.452], [3.057, 4.349, 12.812], [10.146, 9.263, 18.906], [2.045, 4.596, 23.415], [9.042, 4.59, 23.421], [0.293, 0.454, 23.123], [0.299, 7.179, 24.516], [7.11, 8.422, 20.815], [5.533, 9.751, 21.246], [7.296, 5.705, 23.136], [0.298, 8.52, 20.753], [7.296, 0.456, 23.13], [5.548, 6.035, 24.947], [0.278, 3.176, 22.932], [3.795, 1.926, 24.516], [8.947, 0.125, 14.651], [2.043, 0.786, 24.933], [3.565, 10.208, 19.502], [5.542, 3.224, 24.9], [9.021, 9.388, 21.272], [2.054, 8.479, 24.879], [3.812, 8.428, 22.928], [0.29, 1.927, 24.515], [5.852, 3.496, 16.27], [3.803, 7.181, 24.516], [8.992, 1.812, 20.756], [9.049, 8.476, 24.893], [9.996, 7.347, 13.566], [2.049, 6.039, 24.939], [2.037, 3.226, 24.882], [5.549, 9.841, 23.412], [9.086, 5.473, 19.266], [9.045, 0.781, 24.941], [3.798, 0.456, 23.121], [5.553, 8.477, 24.891], [7.247, 3.044, 20.805], [5.443, 0.442, 19.336], [5.548, 4.59, 23.424], [5.433, 10.377, 17.46], [3.901, 3.002, 20.82], [5.155, 5.847, 17.659], [5.497, 5.968, 19.804], [5.54, 0.781, 24.939], [5.546, 1.864, 21.02], [0.374, 4.208, 19.235], [7.292, 1.927, 24.523], [1.984, 4.366, 21.298], [9.044, 9.84, 23.414], [7.078, 1.899, 19.006], [9.052, 6.034, 24.945], [3.803, 3.177, 22.935], [7.689, 6.824, 19.741], [3.8, 5.703, 23.131], [2.355, 1.157, 18.567], [0.049, 6.571, 20.53], [5.626, 4.412, 21.302], [8.998, 4.346, 21.137], [9.036, 3.224, 24.899], [7.291, 3.174, 22.938], [2.047, 9.845, 23.408], [5.672, 7.159, 21.423], [0.295, 5.702, 23.13], [3.86, 8.529, 20.746], [2.007, 9.362, 21.359], [0.322, 2.898, 20.749], [7.354, 9.891, 19.312], [2.317, 5.509, 17.806], [7.134, 4.368, 19.163], [1.822, 5.763, 19.738], [3.964, 4.44, 19.41], [0.293, 8.427, 22.93], [7.301, 7.181, 24.522], [7.452, 3.157, 17.41], [7.302, 8.425, 22.933], [10.39, 6.516, 17.922], [1.747, 10.167, 17.364], [8.727, 1.562, 17.204], [3.475, 8.171, 16.846], [3.505, 6.568, 20.458], [3.936, 4.193, 17.295], [2.172, 1.938, 20.555], [9.263, 9.031, 13.93], [0.585, 4.666, 16.782], [0.305, 1.467, 19.054], [4.218, 2.074, 18.79], [2.228, 2.868, 17.317], [7.148, 8.172, 16.911], [5.347, 8.337, 16.912], [0.466, 5.387, 11.838], [4.93, 4.454, 13.898], [7.066, 10.12, 12.892], [10.402, 8.729, 15.945], [8.958, 4.437, 17.366], [1.843, 7.907, 19.209], [1.289, 5.838, 13.711], [10.445, 9.782, 12.28], [0.36, 4.412, 14.583], [5.348, 9.183, 14.94], [1.076, 8.245, 17.334], [2.46, 7.335, 12.97], [1.357, 6.515, 15.606], [8.978, 0.524, 18.915], [3.39, 4.56, 15.479]]}, "structure_after_r2SCAN": {"cell_angstrom": [10.5, 10.5, 30.0], "elements": "O O O O O O Si Si Si O O O Si O Si Si Si Si O O O O O Si O O O Si O O Si O O O Si O O O Si O O Si O O O O O Si Si O Si O O O O O Si O O Si O Si O Si Si Si O O Si O O O O Hf Hf O Hf Hf O O Hf O O O Hf O O O O O O O Hf O Hf O O O O O Hf Hf O O O Hf Hf Hf O Hf O Hf O O O Hf O Hf O O O O O Hf O O O O O Hf O O Hf O Hf O O O Hf O O Hf Hf O O O O O O U O U Yb O O O O U O Yb O O O O U O O O U O O U O", "tags": "11001100000011010001100001110101101101101100000100001011100001010101011112222112122221212122212121222122211211112112121221211112221211111111221211111111111111111111111111111", "positions_angstrom": [[3.121, 4.993, 10.247], [3.817, 7.409, 10.686], [2.245, 6.961, 5.839], [9.739, 0.756, 5.053], [2.269, 0.384, 11.524], [6.553, 10.231, 10.279], [4.377, 3.445, 6.621], [8.325, 4.834, 6.401], [2.793, 5.748, 6.768], [3.972, 4.904, 5.988], [1.731, 2.239, 8.691], [9.006, 8.667, 5.38], [6.182, 9.029, 13.603], [4.988, 0.806, 12.134], [6.05, 4.673, 8.629], [6.537, 0.587, 11.652], [5.438, 9.182, 6.457], [8.047, 7.608, 6.178], [8.058, 1.578, 6.824], [1.484, 3.095, 11.272], [3.864, 2.604, 10.955], [2.16, 9.079, 7.59], [0.265, 2.458, 6.629], [9.608, 6.411, 8.412], [4.755, 3.789, 8.181], [6.89, 3.892, 9.779], [4.908, 6.327, 13.099], [0.768, 10.413, 11.01], [3.973, 8.956, 5.782], [8.584, 4.272, 11.74], [6.451, 1.424, 6.701], [7.432, 1.894, 11.43], [7.404, 8.036, 13.997], [10.213, 9.863, 7.26], [9.784, 4.893, 10.876], [10.207, 3.79, 9.736], [1.187, 9.284, 5.182], [5.505, 6.012, 9.33], [2.908, 3.833, 11.348], [9.506, 5.06, 7.514], [9.336, 6.166, 9.977], [4.088, 7.432, 12.293], [5.422, 9.258, 8.1], [1.712, 4.614, 7.24], [3.032, 2.526, 6.507], [6.487, 8.022, 6.051], [5.645, 2.652, 5.989], [3.914, 6.245, 9.57], [9.346, 2.083, 5.963], [3.34, 6.514, 8.08], [2.411, 8.58, 6.054], [6.914, 4.845, 7.248], [5.292, 8.67, 19.208], [8.411, 7.38, 7.786], [0.751, 9.374, 9.766], [10.484, 1.205, 10.399], [0.719, 2.556, 9.963], [0.404, 7.352, 8.183], [8.251, 6.157, 5.464], [1.647, 2.975, 7.262], [6.047, 0.08, 5.898], [3.721, 0.997, 11.119], [5.942, 1.275, 8.234], [7.2, 3.505, 11.333], [10.173, 9.781, 5.639], [5.494, 10.492, 9.091], [8.738, 3.546, 5.48], [4.046, 0.273, 9.722], [0.667, 8.96, 8.204], [6.1, 3.85, 12.424], [5.0, 8.736, 12.53], [3.025, 4.379, 12.878], [10.116, 9.831, 18.901], [2.004, 5.179, 23.4], [9.001, 5.173, 23.406], [0.252, 1.038, 23.108], [0.257, 7.763, 24.501], [7.062, 8.988, 20.818], [5.494, 10.323, 21.232], [7.255, 6.288, 23.121], [0.267, 9.085, 20.747], [7.255, 1.039, 23.115], [5.506, 6.619, 24.932], [0.236, 3.76, 22.917], [3.753, 2.51, 24.501], [8.876, 0.226, 14.632], [2.002, 1.37, 24.918], [3.531, 10.783, 19.526], [5.501, 3.807, 24.885], [8.991, 10.002, 21.236], [2.012, 9.063, 24.864], [3.771, 9.012, 22.912], [0.248, 2.511, 24.5], [5.832, 3.977, 16.321], [3.762, 7.765, 24.5], [8.957, 2.4, 20.774], [9.008, 9.06, 24.878], [10.061, 7.436, 13.561], [2.008, 6.623, 24.924], [1.995, 3.81, 24.867], [5.507, 10.425, 23.396], [9.054, 6.061, 19.289], [9.004, 1.365, 24.926], [3.756, 1.039, 23.106], [5.512, 9.061, 24.876], [7.202, 3.615, 20.818], [5.405, 0.996, 19.325], [5.507, 5.174, 23.408], [5.37, 10.873, 17.461], [3.864, 3.561, 20.839], [5.129, 6.393, 17.697], [5.453, 6.529, 19.837], [5.498, 1.364, 24.924], [5.502, 2.444, 21.001], [0.337, 4.774, 19.254], [7.251, 2.511, 24.508], [1.945, 4.952, 21.292], [9.003, 10.424, 23.399], [7.065, 2.433, 19.034], [9.01, 6.617, 24.93], [3.761, 3.76, 22.919], [7.635, 7.365, 19.8], [3.759, 6.287, 23.116], [2.314, 1.699, 18.582], [-0.005, 7.146, 20.54], [5.587, 4.989, 21.306], [8.959, 4.92, 21.131], [8.994, 3.808, 24.884], [7.249, 3.758, 22.923], [2.005, 10.429, 23.392], [5.607, 7.754, 21.428], [0.253, 6.286, 23.115], [3.81, 9.09, 20.751], [1.959, 9.944, 21.355], [0.294, 3.484, 20.77], [7.303, 10.447, 19.315], [2.302, 6.055, 17.822], [7.096, 4.905, 19.18], [1.767, 6.343, 19.736], [3.956, 4.984, 19.426], [0.251, 9.01, 22.915], [7.259, 7.765, 24.507], [7.441, 3.711, 17.461], [7.261, 9.009, 22.918], [10.43, 7.063, 17.976], [1.69, 10.71, 17.408], [8.731, 2.122, 17.286], [3.366, 8.664, 16.849], [3.479, 7.126, 20.43], [3.916, 4.71, 17.341], [2.137, 2.53, 20.55], [9.299, 9.135, 13.917], [0.548, 5.115, 16.847], [0.272, 1.999, 19.109], [4.184, 2.621, 18.764], [2.163, 3.425, 17.379], [7.154, 8.628, 17.003], [5.339, 8.835, 16.955], [0.446, 5.433, 11.905], [4.93, 4.501, 13.909], [7.135, 10.15, 12.831], [10.613, 9.149, 15.814], [8.919, 5.009, 17.419], [1.819, 8.472, 19.266], [1.315, 5.97, 13.717], [10.462, 9.854, 12.287], [0.403, 4.604, 14.708], [5.416, 9.464, 14.95], [1.215, 8.714, 17.288], [2.551, 7.405, 12.964], [1.302, 6.796, 15.558], [8.959, 1.058, 18.998], [3.411, 5.009, 15.507]]}, "run_times": ["melt and quench of 2 cells with the learned potential PET-MAD, 64 runs (173 atoms): 2,969 to 5,810 s each on 4 vCPUs (AMD EPYC, Intel Xeon).", "r²SCAN relaxation in VASP, 127 runs (173 atoms): 1,730 to 6,597 s each on 16 vCPUs (AMD EPYC, Intel Xeon).", "HSE06 single point in VASP, 4 runs (173 atoms): 1,782 to 3,195 s each on 16 vCPUs (AMD EPYC, Intel Xeon).", "r²SCAN relaxation in VASP, with no result as it passed its time limit: 24,004 s on 16 vCPUs (Intel Xeon)."]}